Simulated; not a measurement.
{"formula": "TaWIr2", "space_group": "P4/mmm", "property": "optical response and colour of a metal", "method": {"name": "r²SCAN", "program": "dft", "known_error": "In our tests on 21 metals, its reflectance near 633 nm missed the measured one by 4 percentage points in the median, but by 19 to 28 in copper, TiN and AuAl₂, and in an earlier test by 38 in VN."}, "notes": ["The spectrum is that of independent particles, without local fields or spin–orbit coupling. The free electrons' damping isn't calculated, but taken as 0.1 eV. The transitions between bands are smeared by 0.1 eV, and their lifetimes, which would smooth peaks and dips, are left out.", "A reflectance is a flat surface's at normal incidence, and the colour is that of its mirror reflection in daylight. They and ε are means over polarisations. The film is free-standing and has that mean ε, and the sunlight is AM1.5G. The sphere is far smaller than the wavelength, and a value for a range is a mean over photon energy. The dip is the lowest clear local minimum from 390 to 750 nm, and its place is only rough.", "The lowest plasmon is taken as the first energy at which ε₁ rises through zero with an ε₂ under 2, or under 5 if that zero is sharp. The strongest peak of energy loss can lie far higher. Over 8 eV ε₁ often grazes zero, so the plasmon can be many eV wide, and another zero could have counted. Its energy hasn't been tested against measurement."], "values": {"unscreened_plasma_energy_of_free_electrons_eV": 7.45, "least_unscreened_plasma_energy_over_polarisations_eV": 7.3, "polarisation_of_plasmon_and_onset": "none, as they are those of the mean ε", "lowest_plasmon_eV": 14.28, "interband_onset_eV": null, "reflectance_percent": {"450 nm": 54, "550 nm": 53, "633 nm": 49, "650 nm": 48}, "permittivity_at_633_nm": {"ε1": 11, "ε2": 22}, "dip_in_reflectance": {"wavelength_nm": 720, "reflectance_percent": 46}, "interband_ε2": {"0.5 eV": 24, "0.75 eV": 16, "1 eV": 12, "1.25 eV": 12, "1.5 eV": 14, "2 eV": 22, "3 eV": 22, "5 eV": 14}, "colour_CIELAB": {"L*": 78, "a*": -3, "b*": -2, "C*": 4}, "sunlight_absorbed_by_an_opaque_piece_percent": 39, "daylight_through_a_10_nm_film_percent": 17, "width_of_hyperbolic_range_eV": 0.0, "absorption_of_a_small_sphere_in_water_um2_per_um3": {"400 to 700 nm": 9.1, "700 to 1350 nm": 6.8}, "mean_interband_ε2_from_800_to_2500_nm": 14}, "structure": {"cell": {"a": 3.969, "c": 3.892}, "sites": [["Ta", "1a", 0, 0, 0], ["W", "1c", 0.5, 0.5, 0], ["Ir", "2e", 0, 0.5, 0.5]], "relaxed_in": "r²SCAN", "starting_structure": "a calculated one from the Alexandria database"}, "ground_state": {"method": "r²SCAN", "program": "dft", "energy_above_hull_meV_per_atom": 67, "magnetic_order": "none"}, "notes_on_the_results": {"notes": ["The free electrons' plasma energy is 7.45 eV (7.5 across c and 7.3 along c). The mean ε₁ first rises through zero at 1.48 eV, but with an ε₂ of 15 that is too damped to count as a plasmon. The lowest zero that is sharp, or has little loss, is the plasmon at 14.28 eV.", "Up to 8 eV, the mean ε₂ of the transitions between bands has a local peak of 28 at 2.4 eV. It is already over 1 at 0.3 eV, the lowest energy that is looked at, so no onset is given. A clear window, in which it stays under 1 just above the plasmon, is looked for only where the plasmon lies under 5 eV.", "At 633 nm, by axis, ε is 12 + 26i across c and 8.4 + 12i along c. Depending on the polarisation, it reflects 53% across c and 40% along c, a contrast of 13 points.", "Between 0.5 and 5 eV, a small sphere of it in water absorbs with its most prominent peak at 1.44 eV, where its cross-section for each volume is 10 μm² per μm³ and ε is −4.9 + 13i for the polarisation that absorbs most. By 5 eV that cross-section has risen further, to 38. The sphere's plasmon needs ε₁ near −3.5 and a small ε₂.", "From 3.42 eV to 4.45 eV, ε₁ is negative for one polarisation and positive for another, and that is the widest of several such stretches. But to count as hyperbolic it has to be larger in size than ε₂ in both, and no such range is 0.05 eV wide. Within that stretch it comes nearest at 3.71 eV, where ε is −4.0 + 24i across c and 3.3 + 21i along c."]}, "run_times": {"this_property": ["r²SCAN single point with independent-particle optics (4 atoms, 972 k-points, 72 bands, k·p interpolation between the k-points): 79 s on 4 vCPUs (Intel Xeon)."]}}